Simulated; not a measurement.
{"formula": "LiIrB", "space_group": "Fddd", "property": "electric field gradients and quadrupole couplings", "method": {"name": "r²SCAN", "program": "dft", "known_error": "These runs use's own PAW data, which differ from the ground state's."}, "notes": ["The gradients are for atoms at rest. Vzz is the tensor's principal value of largest size. A coupling is the size of eQVzz/h, for the isotope's tabulated quadrupole moment Q (Stone, IAEA, INDC(NDS)-0833, 2021).", "Spin–orbit coupling is left out, which can move the gradients at and beside Ir. In our tests it moved some heavy elements' by next to nothing, and Bi's in Bi₂Se₃ by over half."], "caution": "Some of these results are doubtful; see the notes after them.", "values": {"sites": {"Li": {"Vzz_1e21_V_per_m2": 0.26, "asymmetry": 0.22, "isotope": "7Li", "quadrupole_coupling_size_MHz": 0.252, "highest_NQR_line_MHz": 0.127}, "Ir": {"Vzz_1e21_V_per_m2": 28.1, "asymmetry": 0.07, "Vzz_axis": "at 63° to its shortest bond (to B)", "isotope": "191Ir", "quadrupole_coupling_size_MHz": 554, "highest_NQR_line_MHz": 277}, "B": {"Vzz_1e21_V_per_m2": -1.13, "asymmetry": 0.97, "isotope": "11B", "quadrupole_coupling_size_MHz": 1.1, "highest_NQR_line_MHz": 0.633}}}, "structure": {"origin_choice": 2, "cell": {"a": 6.131, "b": 9.184, "c": 10.444}, "sites": [["Li", "16c", 0, 0, 0], ["Ir", "16g", 0.125, 0.125, 0.4919], ["B", "16f", 0.125, 0.4487, 0.125]], "relaxed_in": "r²SCAN", "starting_structure": "a measured one from the Crystallography Open Database"}, "ground_state": {"method": "r²SCAN", "program": "dft", "energy_above_hull_meV_per_atom": 0, "magnetic_order": "none"}, "notes_on_the_results": {"notes": ["Among the atoms of Ir, Vzz lies along 2 different directions.", "By Löwdin's projections in the DFT code, Ir's d orbitals hold 7.94 electrons, and dxy + dx²−y² − (dxz + dyz)/2 − dz² is −0.40, with z along the axis of Vzz. These counts move charge from anions to cations, so they compare only between sites with like neighbours, and to about 0.03 electron. A positive imbalance makes Vzz more positive, but uneven p orbitals, which aren't counted, often outweigh it.", "The gradient at Ir is less sure than the known error says.", "At Li and B, a coarser mesh of k-points may change the gradient by up to a quarter, or by 0.04 × 10²¹ V/m² where it is small.", "Where the asymmetry is near 1, Vzz's sign and axis say little."]}, "run_times": {"this_property": ["r²SCAN single point with electric field gradients (12 atoms, 1,296 k-points): 38 s on 4 vCPUs (Intel Xeon).", "r²SCAN single point with electric field gradients on a coarser k-mesh as a check (12 atoms, 576 k-points): 33 s on 4 vCPUs (Intel Xeon).", "r²SCAN single point (12 atoms, 576 k-points): 22 s on 4 vCPUs (AMD EPYC).", "Together these used 6.2 vCPU-minutes."]}}